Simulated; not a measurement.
{"formula": "AgAu4Zn2", "space_group": "I4/mmm", "property": "Bader charges", "method": {"name": "r²SCAN, with Bader's analysis of the density", "program": "our DFT code", "known_error": "In our tests on over 100 crystals, our DFT code's and VASP's mean charges of an element differed by 0.01 e in the median, and by about 0.3 e at most, in perchlorates, where our DFT code's match a calculation with all the electrons."}, "notes": ["A Bader charge is not an oxidation state: in a salt it's usually smaller, and in an alloy it also counts how the atoms share the space.", "Our own script averages the atoms' charges, and gives any maximum of the density on a bond between two like atoms of a non-metal or metalloid to those atoms.", "Electrons between the atoms, as in an electride, count as an atom's unless the density has a maximum there.", "The values leave out spin–orbit coupling."], "values": {"mean_charges_e": {"Ag": 0.12, "Au": -0.34, "Zn": 0.62}, "mean_basin_volumes_Å3": {"Ag": 14.9, "Au": 21.0, "Zn": 12.8}}, "structure": {"cell": {"a": 5.638, "c": 7.841}, "sites": [["Ag", "2a", 0, 0, 0], ["Au", "8f", 0.25, 0.25, 0.25], ["Zn", "4c", 0, 0.5, 0]], "relaxed_in": "r²SCAN", "starting_structure": "a calculated one from the Alexandria database"}, "ground_state": {"method": "r²SCAN", "program": "our DFT code", "energy_above_hull_meV_per_atom": 61, "magnetic_order": "none"}, "run_times": {"this_property": ["Our DFT code, r²SCAN single point with Bader charges (7 atoms, 9×9×9 k-mesh): 15 s on 4 vCPUs (AMD EPYC)."]}}